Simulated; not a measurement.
{"formula": "Al2MoF9", "space_group": "P-3m1", "property": "refractive index and optical absorption", "method": {"name": "r²SCAN+U by independent particles, moved to HSE06's gap, without excitons, local fields, phonons or spin–orbit coupling", "program": "dft", "known_error": "We have no test on magnets, and in our tests on 54 other crystals with direct gaps over 1.2 eV, it missed the refractive index measured below the gap by 3% on average."}, "notes": ["In a magnet one shift for all transitions is crude, and those within an ion's own shell, which colour many such crystals, are missing.", "The onsets share the error of HSE06's gap. In our one test on a magnet of a 4d or 5d metal HSE06's gap was about 2 eV wider than the measured one, and in 44 magnetic insulators of 3d metals it missed by 0.7 eV on average.", "The remaining notes are on the crystal's structure and ground state.", "The gap in r²SCAN+U may be too narrow, but a U on Mo or W can also open a gap in a crystal that is really a metal.", "r²SCAN+U can choose the wrong magnetic order, or give one to a crystal that really has none."], "caution": "Some of these results are doubtful; see the notes after them.", "structure": {"cell": {"a": 5.275, "c": 6.665}, "sites": [["Al", "2d", "1/3", "2/3", 0.3507], ["Mo", "1a", 0, 0, 0], ["F", "3f", 0.5, 0, 0.5], ["F", "6i", 0.1753, 0.8247, 0.1913]], "relaxed_in": "r²SCAN+U (U = 2.7 eV on Mo)", "starting_structure": "a calculated one, made by putting other elements into a structure from the Materials Project or the Crystallography Open Database and relaxing it with the learned potential PET-OMat"}, "values": {"refractive_index_at_long_wavelengths": 1.44, "electronic_permittivity": 2.07, "refractive_index_at_589_nm": 1.45, "refractive_index_at_589_nm_by_polarisation": {"across c": 1.44, "along c": 1.45}, "birefringence_at_long_wavelengths": 0.008, "birefringence_at_589_nm": 0.009, "abbe_number": 74, "onset_of_direct_absorption_at_1_per_μm_eV": 4.89, "onset_above_band_gap_eV": 0.29, "onset_of_direct_absorption_at_10_per_μm_eV": 7.93, "direct_absorption_at_589_nm_per_μm": 0, "efficiency_of_an_ideal_solar_cell_0.5_μm_thick_by_direct_absorption_percent": 0.0}, "ground_state": {"method": "r²SCAN+U", "program": "dft", "energy_above_hull_meV_per_atom": 32, "magnetic_order": "antiferromagnetic"}, "notes_on_the_results": {"notes": ["Every transition is moved down by 0.34 eV, which makes the least direct gap 4.66 eV, as in HSE06. The band gap in HSE06 is 4.60 eV, and without phonons nothing is absorbed between the two.", "The transition across r²SCAN+U's least direct gap is forbidden or nearly so: its Kane energy 2|p|²/m is under 0.01 eV. No transition at that point up to 3.0 eV higher has a mean Kane energy of 1 eV.", "Some polarisation reaches 1 per μm at 4.86 eV, but from 5.13 to 7.57 eV none does, and only at 7.64 eV do they all. By axis, it is first reached at 4.87 eV across c and 7.63 eV along c. In between, the strongest absorption falls back to 0.00 per μm, at 5.43 eV.", "Up to 12 eV, the mean ε₂, smoothed, has peaks of 1.2 at 8.5 eV, 1.8 at 10.3 eV and 1.9 at 11.4 eV.", "The order of its spins splits polarisations that the given structure makes alike, so the spread of the onsets is unsure, and the birefringence may owe something to that order.", "A weaker band lies below the main absorption, and the onset at 1 per μm may be either's."]}, "run_times": {"this_property": ["HSE06 single point with band energies (24 atoms, 18 k-points, bands at 6 k-points, spin-polarised): 29 s on 16 vCPUs (AMD EPYC).", "PBEsol+U single point (24 atoms, 12 k-points, spin-polarised): 13 s on 4 vCPUs (AMD EPYC).", "HSE06 single point (24 atoms, 18 k-points, spin-polarised): 1.8 min on 16 vCPUs (AMD EPYC).", "r²SCAN+U single point with independent-particle optics, 2 runs (24 atoms, 144 k-points, spin-polarised): 30 s (1 k-point for the optics, 55 empty bands) and 13 min (80 empty bands) on 16 vCPUs (AMD EPYC).", "Together these used 4.2 vCPU-hours."]}}